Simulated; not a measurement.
{"formula": "K2BiHCl6", "space_group": "P1", "property": "electric field gradients and quadrupole couplings", "method": {"name": "r²SCAN+rVV10", "program": "dft", "known_error": "In our tests on 74 crystals, 83 quadrupole couplings of various elements lay typically 10% from the measured ones, and within 25% four times in five, though small ones can be far off."}, "notes": ["The gradients are for atoms at rest. Vzz is the tensor's principal value of largest size. A coupling is the size of eQVzz/h, for the isotope's tabulated quadrupole moment Q (Stone, IAEA, INDC(NDS)-0833, 2021, and for Bi arXiv:2503.19488). A site's number counts its element's sites in the structure's order. The gradients are calculated with harder PAW data than usual, which can change the gradients at elements other than Bi by about a tenth.", "Spin–orbit coupling is left out, which can move the gradients at and beside Bi. In our tests it moved some heavy elements' by next to nothing, and Bi's in Bi₂Se₃ by over half.", "Our tests had no ²H.", "The remaining notes are on the crystal's structure and ground state.", "Without spin–orbit coupling, the gap in r²SCAN+rVV10 of a compound of Pb, Bi or Po can be far wider than the real one, as it is in PbTe and Bi₂Te₃.", "With spin–orbit coupling a gap in r²SCAN+rVV10 is usually too narrow, so it needn't be nearer the real one than the gap without."], "caution": "Some of these results are doubtful; see the notes after them.", "values": {"sites": {"K1": {"Vzz_1e21_V_per_m2": -0.85, "asymmetry": 0.97, "isotope": "39K", "quadrupole_coupling_size_MHz": 1.24, "highest_NQR_line_MHz": 0.71}, "K2": {"Vzz_1e21_V_per_m2": 0.58, "asymmetry": 0.67, "isotope": "39K", "quadrupole_coupling_size_MHz": 0.852, "highest_NQR_line_MHz": 0.457}, "Bi": {"Vzz_1e21_V_per_m2": -9.47, "asymmetry": 0.96, "Vzz_axis": "at 29° to its shortest bond (to Cl)", "isotope": "209Bi", "quadrupole_coupling_size_MHz": 96.7, "highest_NQR_line_MHz": 14.8}, "H": {"Vzz_1e21_V_per_m2": 0.71, "asymmetry": 0.03, "isotope": "2H", "quadrupole_coupling_size_MHz": 0.049, "highest_NQR_line_MHz": 0.037}, "Cl1": {"Vzz_1e21_V_per_m2": 16.4, "asymmetry": 0.22, "isotope": "35Cl", "quadrupole_coupling_size_MHz": 32.4, "highest_NQR_line_MHz": 16.3}, "Cl2": {"Vzz_1e21_V_per_m2": 15.2, "asymmetry": 0.09, "isotope": "35Cl", "quadrupole_coupling_size_MHz": 30.0, "highest_NQR_line_MHz": 15.0}, "Cl3": {"Vzz_1e21_V_per_m2": 8.25, "asymmetry": 0.09, "isotope": "35Cl", "quadrupole_coupling_size_MHz": 16.3, "highest_NQR_line_MHz": 8.16}, "Cl4": {"Vzz_1e21_V_per_m2": -8.59, "asymmetry": 0.82, "isotope": "35Cl", "quadrupole_coupling_size_MHz": 17.0, "highest_NQR_line_MHz": 9.39}, "Cl5": {"Vzz_1e21_V_per_m2": 9.46, "asymmetry": 0.16, "isotope": "35Cl", "quadrupole_coupling_size_MHz": 18.7, "highest_NQR_line_MHz": 9.38}, "Cl6": {"Vzz_1e21_V_per_m2": 11.8, "asymmetry": 0.14, "isotope": "35Cl", "quadrupole_coupling_size_MHz": 23.3, "highest_NQR_line_MHz": 11.7}}}, "structure": {"cell": {"a": 5.97, "b": 7.681, "c": 7.612, "alpha": 108.35, "beta": 111.81, "gamma": 104.07}, "sites": [["K", "1a", 0, 0, 0], ["K", "1a", 0.1588, 0.6741, 0.4501], ["Bi", "1a", 0.5774, 0.3595, 0.7739], ["H", "1a", 0.7734, 0.1449, 0.4164], ["Cl", "1a", 0.0199, 0.2482, 0.4234], ["Cl", "1a", 0.0543, 0.4033, 0.9564], ["Cl", "1a", 0.4488, 0.0602, 0.8855], ["Cl", "1a", 0.4941, 0.0322, 0.4079], ["Cl", "1a", 0.6856, 0.5912, 0.5868], ["Cl", "1a", 0.6987, 0.6839, 0.102]], "relaxed_in": "r²SCAN+rVV10", "starting_structure": "a calculated one from the Alexandria database"}, "ground_state": {"method": "r²SCAN+rVV10", "program": "dft", "energy_above_hull_meV_per_atom": 47, "magnetic_order": "none"}, "notes_on_the_results": {"notes": ["By Löwdin's projections, Bi's p orbital along the axis of Vzz holds 0.63 electrons, and the two across it 0.61 each on average. These counts move charge from anions to cations, so they compare only between sites with like neighbours, and to about 0.03 electron. In our tests an imbalance of under 0.2 electron followed the gradient poorly.", "Where the asymmetry is near 1, Vzz's sign and axis say little.", "The remaining notes are on the crystal's structure and ground state.", "The crystal's relaxation moved far from the starting structure."]}, "run_times": {"this_property": ["r²SCAN+rVV10 single point with electric field gradients (10 atoms, 175 k-points, 800 eV cutoff): 41 s on 16 vCPUs (Intel Xeon).", "r²SCAN+rVV10 single point (10 atoms, 175 k-points): 9 s on 16 vCPUs (AMD EPYC).", "Together these used 13 vCPU-minutes."]}}